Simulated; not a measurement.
{"formula": "CoMnN2", "space_group": "R3m", "property": "band gap", "method": {"name": "HSE06, without phonons or spin–orbit coupling", "program": "dft", "known_error": "In our tests HSE06 and r²SCAN disagreed on which magnets are half-metals, as on Co₂MnSi and Co₂FeSi, and we have no test of one spin's gap against measurement."}, "notes": ["HSE06 exaggerates a metal's splitting of the spins, and can make a half-metal of one that really has no such gap, or no moments.", "The calculation keeps the crystal's symmetry, so it could miss a gap that needs orbitals or charges to order, or atoms to pair.", "The remaining notes are on the crystal's structure and ground state.", "r²SCAN can give a metal moments that are too large, or that the real one lacks, and can choose the wrong order.", "r²SCAN puts the magnetic metals Cr, Fe and Co too low in energy beside many of their compounds, so this crystal's energy above the hull may be too high."], "values": {"band_gap_eV": 0.0, "gap_of_one_spin_eV": 1.49}, "structure": {"cell": {"a": 3.12, "c": 14.593}, "sites": [["Co", "3a", 0, 0, 0], ["Mn", "3a", 0, 0, 0.4936], ["N", "3a", 0, 0, 0.3738], ["N", "3a", 0, 0, 0.8704]], "relaxed_in": "r²SCAN", "starting_structure": "a calculated one from the Materials Project"}, "ground_state": {"method": "r²SCAN", "program": "dft", "energy_above_hull_meV_per_atom": 103, "band_gap_eV": 0.0, "magnetic_order": "ferrimagnetic"}, "notes_on_the_results": {"notes": ["It is a half-metal in HSE06: the spin of the positive moments has a gap of 1.49 eV, with the Fermi level about 0.4 eV above the gap's lower edge.", "In r²SCAN it isn't a half-metal.", "The remaining notes are on the crystal's structure and ground state.", "Another structure of this formula, one from our own calculations in space group I-42d, lies 51 meV per atom below the crystal."]}, "run_times": {"this_property": ["HSE06 single point with band energies, 2 runs (4 atoms, 432 k-points, bands at 8 k-points, spin-polarised): 97 s to 1.7 min each on 16 vCPUs.", "PBEsol+U single point, 6 runs (4 atoms, 64 k-points, spin-polarised): 3 to 13 s each on 4 vCPUs, summing to 35 s.", "PBEsol+U search for the lowest filling of the orbitals (4 atoms, 64 k-points, spin-polarised, light settings): 2 s on 4 vCPUs (AMD EPYC 9R45).", "Together these used 56 vCPU-minutes."]}}